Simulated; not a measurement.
{"formula": "CaNiSi2O6", "space_group": "C2/c", "property": "band gap", "method": {"name": "HSE06, without phonons or spin–orbit coupling", "program": "dft", "known_error": "In our tests on 44 magnetic insulators of 3d metals, HSE06 missed the measured gap, mostly an edge of absorption, by 0.7 eV on average, and was usually too wide."}, "notes": ["Whether the gap is direct is judged in the zone of the magnetic cell, which is twice as large as the crystal's primitive cell and folds its bands.", "Excitations within a partly filled d shell can absorb light far below this gap.", "The remaining notes are on the crystal's structure and ground state.", "r²SCAN+U can choose the wrong magnetic order, or give one to a crystal that really has none."], "structure": {"cell": {"a": 9.764, "b": 8.89, "c": 5.24, "beta": 105.92}, "sites": [["Ca", "4e", 0, 0.2024, 0.25], ["Ni", "4e", 0, 0.5908, 0.25], ["Si", "8f", 0.2128, 0.0931, 0.7719], ["O", "8f", 0.1161, 0.413, 0.143], ["O", "8f", 0.1396, 0.2511, 0.6799], ["O", "8f", 0.1486, 0.0187, 0.0067]], "relaxed_in": "r²SCAN+U (U = 2.4 eV on Ni)", "starting_structure": "a measured one from the Crystallography Open Database"}, "values": {"band_gap_eV": 5.98, "gap_type": "indirect", "least_direct_gap_eV": 6.04, "sizes_of_the_largest_moments_within_atomic_spheres_μB": {"Ni": 1.74}}, "ground_state": {"method": "r²SCAN+U", "program": "dft", "energy_above_hull_meV_per_atom": 0, "band_gap_eV": 4.71, "magnetic_order": "antiferromagnetic"}, "run_times": {"this_property": ["HSE06 single point with band energies (40 atoms, 16 k-points, bands at 3 k-points, spin-polarised): 5.6 min on 16 vCPUs (AMD EPYC)."]}}